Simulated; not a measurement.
{"formula": "AcPd4Cd", "space_group": "F-43m", "property": "plasma frequency and Fermi velocity", "method": {"name": "r²SCAN", "program": "The DFT code and BoltzTraP2 26.3.1", "known_error": "In our tests on 28 metals, its plasma frequencies missed the measured ones by 13% in the median and were mostly too high, most of all in the magnets Fe and FeSn, at 1.7 and 2.6 times the measured."}, "notes": ["BoltzTraP2 interpolated the bands from 72 irreducible k-points. The sums over the Fermi surface are at 300 K, without spin–orbit coupling. The plasma frequency is Drude's, unscreened. All electrons are taken to have one mean free path λ, which isn't calculated. Correlations that make electrons heavier are left out."], "structure": {"cell": {"a": 7.757}, "sites": [["Ac", "4a", 0, 0, 0], ["Pd", "16e", 0.6241, 0.6241, 0.6241], ["Cd", "4c", 0.25, 0.25, 0.25]], "relaxed_in": "r²SCAN", "starting_structure": "a calculated one from the Open Quantum Materials Database"}, "values": {"plasma_frequency_eV": 3.73, "rms_fermi_velocity_1e5_m_per_s": 4.68, "resistivity_times_mean_free_path_1e-16_ohm_m2": 17.1}, "ground_state": {"method": "r²SCAN", "program": "dft", "energy_above_hull_meV_per_atom": 9, "magnetic_order": "none"}, "notes_on_the_results": {"notes": ["On their own k-mesh, these sums have 0.47 states per eV and atom at the Fermi level."]}, "run_times": {"this_property": ["r²SCAN single point with band energies, 3 runs (6 atoms, 7×7×7 k-mesh): from 19 s (bands at 35 k-points) to 71 s (bands at 320 k-points) on 4 vCPUs (Intel Xeon), summing to 1.8 min.", "BoltzTraP2, band interpolation and Boltzmann transport, 2 runs (6 atoms, 6 bands): 5 s (72 irreducible k-points) and 6 s (35 irreducible k-points) on 4 vCPUs (Intel Xeon).", "Together these used 8.1 vCPU-minutes."]}}